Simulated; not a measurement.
{"formula": "LaMgNiGa2", "space_group": "Imm2", "property": "Bader charges", "method": {"name": "r²SCAN, with Bader's analysis of the density", "program": "our DFT code", "known_error": "In our tests on over 100 crystals, our DFT code's and VASP's mean charges of an element differed by 0.01 e in the median, and by about 0.3 e at most, in perchlorates, where our DFT code's match a calculation with all the electrons."}, "notes": ["Sites are numbered by element in the order of the structure's list, and are given only where an element's atoms differ by 0.05 e or more.", "A Bader charge is not an oxidation state: in a salt it's usually smaller, and in an alloy it also counts how the atoms share the space.", "Our own script averages the atoms' charges, and gives any maximum of the density on a bond between two like atoms of a non-metal or metalloid to those atoms.", "Electrons between the atoms, as in an electride, count as an atom's unless the density has a maximum there."], "structure": {"cell": {"a": 4.253, "b": 4.295, "c": 10.83}, "sites": [["La", "2a", 0, 0, 0], ["Mg", "2b", 0, 0.5, 0.2458], ["Ni", "2a", 0, 0, 0.6174], ["Ga", "2a", 0, 0, 0.3997], ["Ga", "2b", 0, 0.5, 0.7399]], "relaxed_in": "r²SCAN", "starting_structure": "a calculated one from the Alexandria database"}, "values": {"mean_charges_e": {"La": 1.45, "Mg": 1.46, "Ni": -1.24, "Ga": -0.84}, "charges_of_unlike_sites_e": {"Ga1": -1.08, "Ga2": -0.59}, "mean_basin_volumes_Å3": {"La": 23.1, "Mg": 6.8, "Ni": 22.0, "Ga": 23.5}}, "ground_state": {"method": "r²SCAN", "program": "our DFT code", "energy_above_hull_meV_per_atom": 71, "magnetic_order": "none"}, "run_times": {"this_property": ["Our DFT code, r²SCAN single point with Bader charges (5 atoms, 864 k-points): 46 s on 4 vCPUs (Intel Xeon)."]}}